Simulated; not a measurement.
{"formula": "BaGa2Ge2O8", "space_group": "P2_1/c", "property": "point defect", "of": {"defect": "Ba vacancy"}, "method": {"name": "HSE06 supercell at one k-point, with the atoms held where r²SCAN left them after a search in PBEsol, and corrected for its size", "program": "VASP 6.6.1, with our DFT code for the band gap and the permittivities, and pydefect 0.10.1 for the correction", "known_error": "This sort of defect wasn't checked systematically, but donors' levels deeper than 0.1 eV were 0.3 eV from measured ones on average, and anion vacancies' 0.5 eV; it binds localised holes less deeply than our study in r²SCAN, by up to 2 eV in the widest gaps."}, "notes": ["Charges from +2 to −2 were calculated, in a supercell of 104 atoms whose images lie 12.8 Å apart. There, at one mean-value k-point, away from Γ, VASP relaxed 49 defect structures with PBEsol, and then, with r²SCAN, the best at each charge that the defect held. A relaxation stops, often at its first step in the second functional, once it is predicted to gain under 4 meV more in the first or 8 meV in the second, and that gain is counted. One that runs out of steps may have up to 50 meV left. The size correction (after Kumagai and Oba) uses a static permittivity of 7.1 to 7.3 by axis.", "Only the nearest neighbours are listed, so longer bonds may be left out.", "The remaining notes are on the crystal's structure and ground state.", "The gap in r²SCAN is typically 20 to 30% too narrow, by our tests."], "caution": "Some of these results are doubtful; see the notes after them.", "values": {"host_band_gap_eV": 5.32, "stable_charges": null, "transition_levels": [{"charges": "+1/-1", "above_valence_band_eV": null, "below_conduction_band_eV": null}, {"charges": "-1/-2", "above_valence_band_eV": 1.51, "below_conduction_band_eV": 3.81}]}, "structure": {"cell": {"a": 8.794, "b": 9.954, "c": 9.372, "beta": 90.32}, "sites": [["Ba", "4e", 0.2499, 0.0879, 0.1087], ["Ga", "4e", 0.0712, 0.6919, 0.0615], ["Ga", "4e", 0.4328, 0.0798, 0.7288], ["Ge", "4e", 0.0628, 0.0835, 0.7355], ["Ge", "4e", 0.4386, 0.6961, 0.065], ["O", "4e", 0.006, 0.0771, 0.3027], ["O", "4e", 0.0587, 0.6336, 0.6257], ["O", "4e", 0.0629, 0.1916, 0.5898], ["O", "4e", 0.2447, 0.0879, 0.8137], ["O", "4e", 0.2609, 0.6433, 0.0065], ["O", "4e", 0.4297, 0.1906, 0.5746], ["O", "4e", 0.4411, 0.6363, 0.624], ["O", "4e", 0.4928, 0.0896, 0.2992]], "relaxed_in": "r²SCAN", "starting_structure": "a measured one from the Crystallography Open Database"}, "ground_state": {"method": "r²SCAN", "program": "our DFT code", "energy_above_hull_meV_per_atom": 0, "magnetic_order": "none"}, "notes_on_the_results": {"notes": ["VASP then ran HSE06 on four of the defect's structures and on the perfect cell, with the atoms held. Those are the states that were stable in r²SCAN or might become so, and the hybrid hasn't tested any other charge. The valence-band top is the perfect cell's highest level, moved by r²SCAN's step from its k-point to the true top, and the gap of 5.3 eV is HSE06's by our DFT code.", "The study in r²SCAN has these doubts. The closed shell at a charge of 0 came out unstable beside a stable open one, from whose structure it wasn't started. So a lower form or spin of it may have been missed, and its energy and levels aren't settled. By this method a hole also traps itself in the perfect crystal, by 0.92 eV, so no more than the rest of its depth binds it to the defect. The hybrid ran only on its structures, so a level beside a charge of 0 isn't settled here either.", "As the Fermi level rises through the gap, the defect's charge seems to go from +1 to −1, then −2. (+1/−1) isn't settled, and came out 1.34 eV above the valence-band top and 3.98 eV below the conduction-band bottom. It takes more than one electron at once (negative U), and there the charge 0 lies 0.35 eV higher. (−1/−2) lies 1.51 eV above the valence-band top and 3.81 eV below the conduction-band bottom.", "Counting from the valence-band top, the study from r²SCAN's energies, in the same gap, has (+1/−1) unsettled at 0.91 eV; (−1/−2) at 2.29 eV. That study's energy at a charge of −1 isn't plain r²SCAN's, whose self-interaction tends to spread a carrier. The trapped hole's energy is taken from its orbital, as calculated in the same structure without that carrier. Not all of that study's levels are settled.", "At a charge of −2, its 7 nearest O (at first 2.73 to 2.82 Å away) move about 0.05 Å outwards. At a charge of −1, with one unpaired electron and 79% of the atoms' spin on one O, its 7 nearest O (at first 2.73 to 2.82 Å away) move about 0.05 Å outwards. At a charge of +1, with one unpaired electron and 93% of the atoms' spin on two O, one O atom nearby moves 1.9 Å, and then has 1 O at 1.35 Å.", "At a charge of +1, HSE06 leaves a force of 2.0 eV/Å, net of any in the perfect cell, on an atom, so that state might gain up to some tenths of an eV by relaxing. With self-interaction taken out, the study in r²SCAN traps a hole 2.29 eV from the valence-band top, at a charge of −1. Methods can differ by half an eV or more on such a carrier, even on one structure.", "At a charge of +2 at least one starting structure didn't settle, or rearranged the whole cell, and is left out. At a charge of 0 or above, the vacancy's holes can bond the anions around it in many ways. So further starting structures brought those anions together, or moved one towards the empty site. The most promising new structures, if any, were also relaxed in r²SCAN, and count where it finds them clearly lower. A still lower one isn't ruled out.", "HSE06 often makes so wide a gap too narrow, by a few tenths of an eV or, in the widest, by over 2 eV, so levels may lie further from one edge or both than is given, and one just inside the true gap may be missed.", "The remaining notes are on the crystal's structure and ground state.", "An estimate puts this formula's other structure higher. It rests on a stored DFT result in our DFT code's r²SCAN+rVV10, shifted by a fit to the scale of our DFT code's r²SCAN. Only the shift depends on a structure that a learned potential relaxed."]}, "run_times": {"this_property": ["Our DFT code, r²SCAN single point (52 atoms, 16 k-points): 18 s on 16 vCPUs (AMD EPYC).", "Our DFT code, HSE06 single point with band energies (52 atoms, 8 k-points, bands at 1 k-point): 3.6 min on 32 vCPUs (AMD EPYC).", "Our DFT code, r²SCAN single point with band energies (52 atoms, 24 k-points, bands at 4 k-points): 23 s on 16 vCPUs (AMD EPYC).", "Our DFT code, r²SCAN DFPT Γ-point phonons, permittivity and Born charges with their ground state (52 atoms, 16 k-points, further k-points of its own for the field's response): 4.8 min on 16 vCPUs (AMD EPYC).", "pydefect, finite-size charge corrections, 51 runs: 2 to 3 s each on 4 vCPUs (AMD EPYC), summing to 1.9 min.", "Its runs, timed or not, include those on the perfect crystal, and the semilocal search for the defect's structures."]}}